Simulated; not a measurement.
{"formula": "Ni6ZnAl5", "space_group": "Cmmm", "property": "Bader charges", "method": {"name": "r²SCAN, with Bader's analysis of the density", "program": "our DFT code", "known_error": "In our tests on over 100 crystals, our DFT code's and VASP's mean charges of an element differed by 0.01 e in the median, and by about 0.3 e at most, in perchlorates, where our DFT code's match a calculation with all the electrons."}, "notes": ["Sites are numbered by element in the order of the structure's list, and are given only where an element's atoms differ by 0.05 e or more.", "A Bader charge is not an oxidation state: in a salt it's usually smaller, and in an alloy it also counts how the atoms share the space.", "Our own script averages the atoms' charges, and gives any maximum of the density on a bond between two like atoms of a non-metal or metalloid to those atoms.", "Electrons between the atoms, as in an electride, count as an atom's unless the density has a maximum there."], "structure": {"cell": {"a": 4.045, "b": 12.14, "c": 5.723}, "sites": [["Ni", "4k", 0, 0, 0.255], ["Ni", "8n", 0, 0.3317, 0.2509], ["Zn", "2b", 0.5, 0, 0], ["Al", "2c", 0.5, 0, 0.5], ["Al", "4i", 0, 0.1652, 0], ["Al", "4j", 0, 0.1669, 0.5]], "relaxed_in": "r²SCAN", "starting_structure": "a calculated one from the Alexandria database"}, "values": {"mean_charges_e": {"Ni": -1.59, "Zn": 0.16, "Al": 1.88}, "charges_of_unlike_sites_e": {"Ni1": -1.49, "Ni2": -1.65, "Al1": 1.87, "Al2": 1.84, "Al3": 1.92}, "mean_basin_volumes_Å3": {"Ni": 16.7, "Zn": 11.4, "Al": 5.8}}, "ground_state": {"method": "r²SCAN", "program": "our DFT code", "energy_above_hull_meV_per_atom": 1, "magnetic_order": "none"}, "run_times": {"this_property": ["Our DFT code, r²SCAN single point with Bader charges (12 atoms, 576 k-points): 51 s on 4 vCPUs (AMD EPYC)."]}}